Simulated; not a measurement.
{"formula": "Mo12AlGe3", "space_group": "Pmmm", "property": "optical response and colour of a metal", "method": {"name": "r²SCAN", "program": "dft", "known_error": "In our tests on 21 metals, its reflectance near 633 nm missed the measured one by 4 percentage points in the median, but by 19 to 28 in copper, TiN and AuAl₂, and in an earlier test by 38 in VN."}, "notes": ["The spectrum is that of independent particles, without local fields or spin–orbit coupling. The free electrons' damping isn't calculated, but taken as 0.1 eV. The transitions between bands are smeared by 0.1 eV, and their lifetimes, which would smooth peaks and dips, are left out.", "A reflectance is a flat surface's at normal incidence, and the colour is that of its mirror reflection in daylight. They and ε are means over polarisations. The film is free-standing and has that mean ε, and the sunlight is AM1.5G. The sphere is far smaller than the wavelength, and a value for a range is a mean over photon energy.", "The lowest plasmon is taken as the first energy at which ε₁ rises through zero with an ε₂ under 2, or under 5 if that zero is sharp. The strongest peak of energy loss can lie far higher. Over 8 eV ε₁ often grazes zero, so the plasmon can be many eV wide, and another zero could have counted. Its energy hasn't been tested against measurement."], "structure": {"cell": {"a": 4.937, "b": 4.937, "c": 9.875}, "sites": [["Mo", "2i", 0.2504, 0, 0], ["Mo", "2j", 0.2494, 0, 0.5], ["Mo", "2r", 0, 0.5, 0.1249], ["Mo", "2r", 0, 0.5, 0.3747], ["Mo", "4v", 0.5, 0.2499, 0.2502], ["Al", "1f", 0.5, 0.5, 0], ["Ge", "1h", 0.5, 0.5, 0.5], ["Ge", "2q", 0, 0, 0.2492]], "relaxed_in": "r²SCAN", "starting_structure": "a guess, made by putting other elements into another crystal's structure, and relaxing or resizing it with learned potentials"}, "values": {"unscreened_plasma_energy_of_free_electrons_eV": 5.2, "least_unscreened_plasma_energy_over_polarisations_eV": 5.03, "polarisation_of_plasmon_and_onset": "none, as they are those of the mean ε", "lowest_plasmon_eV": 21.92, "interband_onset_eV": null, "reflectance_percent": {"450 nm": 59, "550 nm": 58, "633 nm": 59, "650 nm": 59}, "permittivity_at_633_nm": {"ε1": 6.1, "ε2": 33}, "interband_ε2": {"0.5 eV": 79, "0.75 eV": 45, "1 eV": 37, "1.25 eV": 27, "1.5 eV": 32, "2 eV": 32, "3 eV": 25, "5 eV": 12}, "colour_CIELAB": {"L*": 81, "a*": -1, "b*": 0, "C*": 1}, "sunlight_absorbed_by_an_opaque_piece_percent": 38, "daylight_through_a_10_nm_film_percent": 13, "width_of_hyperbolic_range_eV": 0.0, "absorption_of_a_small_sphere_in_water_um2_per_um3": {"400 to 700 nm": 8.6, "700 to 1350 nm": 4.0}, "mean_interband_ε2_from_800_to_2500_nm": 41}, "ground_state": {"method": "r²SCAN", "program": "dft", "energy_above_hull_meV_per_atom": 0, "magnetic_order": "none"}, "notes_on_the_results": {"notes": ["The free electrons' plasma energy is 5.20 eV (5.3 along a, 5.3 along b and 5.0 along c). The mean ε₁ first rises through zero at 1.22 eV, but with an ε₂ of 29 that is too damped to count as a plasmon. The lowest zero that is sharp, or has little loss, is the plasmon at 21.92 eV.", "The mean ε₂ of the transitions between bands is already over 1 at 0.3 eV, the lowest energy that is looked at, so no onset is given. A clear window, in which it stays under 1 just above the plasmon, is looked for only where the plasmon lies under 5 eV.", "The absorption of a small sphere of it in water has no strong, clear peak between 0.5 and 5 eV, but rises to 42 μm² per μm³ by 5 eV. The sphere's plasmon needs ε₁ near −3.5 and a small ε₂."]}, "run_times": {"this_property": ["r²SCAN single point with independent-particle optics (16 atoms, 280 k-points, 140-point k-mesh for the optics, 246 bands, k·p interpolation between the k-points): 65 s on 16 vCPUs (AMD EPYC)."]}}